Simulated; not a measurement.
{"series": "Core levels of the products of the adsorption of the hydrides of group 16 on bare NiSi(010), in the setting Pnma, whose b is the shortest axis", "what_changes": "the element", "about": "These values are gathered from the members' own records, and the series may have further members that aren't given here. A pair of members is compared in the methods that have both. The methods disagree on it if two put it in opposite orders, each by more than any stated margin, and it's otherwise too close to tell if one is within that margin. Signs are counted likewise. A percentage is null where the mean size is within the margin. Agreement between methods doesn't show that they're right.", "quantities": [{"quantity": "shift of the named atom's line from the free molecule's, in eV", "methods_and_checks": ["Plane-wave PAW DFT in VASP 6.6.1, as the difference of total energies with and without a core hole, corrected on a surface for the hole's periodic images. Each functional takes the same structure, which r²SCAN+rVV10 in our DFT code relaxed, mostly from a learned potential's proposal. Each element's binding energies are tied to one measured line, so the functionals' agreement on their size shows little, and it's their changes between members that test them. The runs have a frozen core, and on our test molecules r²SCAN's 2p shifts of Al, Si, P and S were on average 6 to 7% larger than all-electron PySCF's, by up to 0.6 eV, and some metals' were off by as large a share or more. A small shift whose initial- and final-state parts nearly cancel can be off by a larger one. A member with unlike atoms of an element gives the sort that its note names. Unless the quantity names an element, that atom can be of another element from one member to the next, as the one that binds comes first. Outside metals each face has its own zero, its vacuum level, so a change of binding energy between faces includes that of their potentials, and spectra wouldn't show it as it stands. Members can differ in their site and coverage, and their own records have the known errors."], "members": [{"member": "H2S", "note": "2p3/2 of S in SH, bonded to H, and to Si of the surface; counted from free H2S's S bonded to 2 H; its sort is unchecked against measurements", "r²SCAN": -3.41, "RPBE": -3.57, "PBEsol": -3.37}, {"member": "H2Se", "note": "3d5/2 of Se, bonded to Si and 2 Ni of the surface; counted from free H2Se's Se bonded to 2 H; its sort is unchecked against measurements", "r²SCAN": -4.06, "RPBE": -4.09, "PBEsol": -3.85}], "agreement": {"margin": 0.1, "all methods": {"on_each_member's_sign": {"agree": 2, "disagree": 0}, "on_each_pair's_order": {"agree": 1, "disagree": 0}}, "RPBE against r²SCAN": {"on_each_member's_sign": {"agree": 2, "disagree": 0}, "on_each_pair's_order": {"agree": 1, "disagree": 0}, "mean_difference": -0.095, "mean_absolute_difference_as_percent_of_the_mean_size": 2.5, "mean_absolute_difference_in_changes_between_members_as_percent_of_their_mean_size": 20.0}, "PBEsol against r²SCAN": {"on_each_member's_sign": {"agree": 2, "disagree": 0}, "on_each_pair's_order": {"agree": 1, "disagree": 0}, "mean_difference": 0.125, "mean_absolute_difference_as_percent_of_the_mean_size": 3.3, "mean_absolute_difference_in_changes_between_members_as_percent_of_their_mean_size": 26.2}}}, {"quantity": "shift from the substrate's own line, of a surface atom that the species has changed, in eV", "methods_and_checks": ["Plane-wave PAW DFT in VASP 6.6.1, as the difference of total energies with and without a core hole, corrected on a surface for the hole's periodic images. Each functional takes the same structure, which r²SCAN+rVV10 in our DFT code relaxed, mostly from a learned potential's proposal. Each element's binding energies are tied to one measured line, so the functionals' agreement on their size shows little, and it's their changes between members that test them. The runs have a frozen core, and on our test molecules r²SCAN's 2p shifts of Al, Si, P and S were on average 6 to 7% larger than all-electron PySCF's, by up to 0.6 eV, and some metals' were off by as large a share or more. A small shift whose initial- and final-state parts nearly cancel can be off by a larger one. A member with unlike atoms of an element gives the sort that its note names. Unless the quantity names an element, that atom can be of another element from one member to the next, as the one that binds comes first. Outside metals each face has its own zero, its vacuum level, so a change of binding energy between faces includes that of their potentials, and spectra wouldn't show it as it stands. Members can differ in their site and coverage, and their own records have the known errors."], "members": [{"member": "H2S", "note": "2p3/2 of surface Si bonded to 4 Ni and Si, and to S of the species; its sort is unchecked against measurements", "r²SCAN": -0.02, "RPBE": -0.05, "PBEsol": -0.03}, {"member": "H2Se", "note": "2p3/2 of surface Ni bonded to 5 Si, and to Se of the species; its sort is unchecked against measurements", "r²SCAN": -0.69, "RPBE": -0.66, "PBEsol": -0.65}], "agreement": {"margin": 0.1, "all methods": {"on_each_member's_sign": {"agree": 1, "disagree": 0, "too_close_to_tell": 1}, "on_each_pair's_order": {"agree": 1, "disagree": 0}}, "RPBE against r²SCAN": {"on_each_member's_sign": {"agree": 1, "disagree": 0, "too_close_to_tell": 1}, "on_each_pair's_order": {"agree": 1, "disagree": 0}, "mean_difference": 0.0, "mean_absolute_difference_as_percent_of_the_mean_size": 8.5, "mean_absolute_difference_in_changes_between_members_as_percent_of_their_mean_size": 9.0}, "PBEsol against r²SCAN": {"on_each_member's_sign": {"agree": 1, "disagree": 0, "too_close_to_tell": 1}, "on_each_pair's_order": {"agree": 1, "disagree": 0}, "mean_difference": 0.015, "mean_absolute_difference_as_percent_of_the_mean_size": 7.0, "mean_absolute_difference_in_changes_between_members_as_percent_of_their_mean_size": 7.5}}}]}